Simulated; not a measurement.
{"formula": "Ba3Cu2RuO9", "space_group": "C2/m", "property": "magnetic ground state among collinear orders", "method": {"name": "r²SCAN+U (U = 3 eV on Cu)", "program": "dft", "known_error": "It can choose the wrong order, or give one to a crystal that really has none, and on three antiferromagnets of divalent Cu in our tests, r²SCAN with a U made the strongest coupling 1.3 to 1.9 times the measured one. Its competing phases and elements may have used any of our builds. Put on one zero, their energies agreed within 0.13 meV per atom in nine of ten, but about one magnetic run in fifty ended in another state."}, "notes": ["The moments are spins alone, and a site's is that within a sphere whose radius is about 0.4 of its atom's shortest bond. That holds only a third to three quarters of a 4d or 5d ion's spin.", "A label such as O1 counts that element's sites, in the structure's order."], "caution": "Some of these results are doubtful; see the notes after them.", "values": {"magnetic_order": "antiferromagnetic", "kind_of_order_is_decided_in_this_method": true, "net_moment_μB_per_formula_unit": 0.0, "site_moments_μB": {"Cu": [0.68, -0.68], "Ru": [0.54, -0.54], "O1": [0.32, -0.32], "O4": [0.11, -0.11]}, "list_of_orders": [{"order": "spins opposed in all of the Cu–Cu pairs at 3.89 Å, none of the Cu–Ru pairs at 4.08 Å and all of the Ru–Ru pairs at 7.02 Å (0.8 μB on Ru)", "energy_meV_per_magnetic_atom": -37}, {"order": "spins opposed in all of the Cu–Cu pairs at 3.89 Å, all of the Cu–Ru pairs at 4.08 Å and all of the Ru–Ru pairs at 7.02 Å (0.8 μB on Ru)", "energy_meV_per_magnetic_atom": -35}, {"order": "spins opposed in all of the Cu–Cu pairs at 3.89 Å, half of the Cu–Ru pairs at 4.08 Å and none of the Ru–Ru pairs at 7.02 Å (0.8 μB on Ru)", "energy_meV_per_magnetic_atom": -32}, {"order": "the ground state's order (spins opposed in 2/3 of the Cu–Cu pairs at 3.89 Å, 1/3 of the Cu–Ru pairs at 4.08 Å and none of the Ru–Ru pairs at 7.02 Å)", "energy_meV_per_magnetic_atom": -31}, {"order": "parallel spins (no moment on Cu and 0.7 μB on Ru)", "energy_meV_per_magnetic_atom": 0}]}, "structure": {"cell": {"a": 10.067, "b": 5.548, "c": 7.041, "beta": 93.85}, "sites": [["Ba", "2a", 0, 0, 0], ["Ba", "4i", 0.3314, 0, 0.679], ["Cu", "4i", 0.3366, 0, 0.1502], ["Ru", "2c", 0, 0, 0.5], ["O", "2b", 0, 0.5, 0], ["O", "4e", 0.25, 0.25, 0], ["O", "4i", 0.1491, 0, 0.3542], ["O", "8j", 0.0819, 0.2431, 0.6587]], "relaxed_in": "r²SCAN+U (U = 3 eV on Cu)", "starting_structure": "a calculated one from the Alexandria database"}, "ground_state": {"method": "r²SCAN+U", "program": "dft", "energy_above_hull_meV_per_atom": 77}, "notes_on_the_results": {"notes": ["By their coarse meshes of k-points, the list's energies can be several meV off.", "The crystal's relaxation began in space group P-3m1 with 15 atoms in the primitive cell, and didn't keep that symmetry.", "Spins are opposed in all of the Cu–Cu pairs at 3.84 Å and in none of the Cu–Ru pairs at 3.99 Å. The spins form (100) layers 1.7 Å apart, three up and three down. The pairs that O bridges at over 140° are Cu–O–Cu at 3.84 Å (180°) and 4.03 Å (180°), 2/3 opposed; and Cu–O–Ru at 3.99 Å (176°) and 4.32 Å (177°), 1/3 opposed.", "This is the lowest state found from 16 collinear starts. The list's distances and energies, per Cu or Ru atom, are from rougher runs with fewer k-points, on the structure relaxed from parallel spins. With the two compared states relaxed and with the full k-points, this state lies 77 meV per Cu or Ru atom below parallel spins. The order that is lowest in the list was relaxed too, and ended clearly higher. The list leaves out further states, from −22 up.", "This order ends lower than in the list, after a relaxation that strains the crystal by up to 5.1% and shifts atoms by up to 0.12 Å.", "The electrons with a U may settle in several states, and this is the lowest that a search found in this cell.", "The crystal comes out as a metal with its U, which suits insulators: a U favours moments, and an order of charges or orbitals that would open a gap can be missed.", "The ground state leaves out spin–orbit coupling, which is strong on Ru, and can change or remove the moments, and with them the order and any gap."]}}